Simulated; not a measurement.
{"property": "capture of carriers at a defect's level", "host": "β-Ga₂O₃", "formula": "Ga2O3", "space_group": "C2/m", "defect": "Sn on a site of Ga next to a vacancy of O", "symbol": "Sn_Ga–v_O", "level": "(+2/+1)", "lies_on": "site 1 of Ga's 2 kinds (4 O at a mean 1.84 Å in the crystal) and site 1 of O's 3 kinds (3 Ga at a mean 1.91 Å in the crystal)", "method": "Every value is calculated by DFT, and not measured, in our plane-wave PAW DFT code. Each is under its method's name: the screened hybrid HSE06; DD-r²SCAN, which is r²SCAN with a share of 1/ε∞ = 0.265 of unscreened exact exchange; the middle-range hybrid HISS; or plain r²SCAN, whose gap is too narrow. The cell has 170 sites, on r²SCAN's lattice, with one mean-value k-point and smooth cutoffs centred on 510 eV (HSE06 and HISS) and 540 eV (DD-r²SCAN and r²SCAN). Each charge's start came from a search of many sites, shapes and spins in r²SCAN and HSE06, on an earlier build. HSE06 relaxed those starts. To find two states that a downhill path joins, one charge's structure is then given the other charge and relaxed. Each method relaxed both states at those spins, and followed each along the line through the minima, with closed shells kept unpolarised. Lower electronic states were searched for at both minima's structures, and not at the other points. The points take a looser SCF tolerance than the default, which moved a test's energy by under 0.2 meV. Where the carrier leaves its orbital on the defect, the difference of the two curves is extended as a straight line. Levels have Kumagai and Oba's correction (Phys. Rev. B 89, 195205), and count from that method's own band edges. The ions beyond the cell are added, as a second vibration that a point charge displaces, to the relaxation energies, Huang–Rhys factors, light, barriers and cross-sections. Cross-sections follow Alkauskas, Yan and Van de Walle (Phys. Rev. B 90, 075202), on each method's anharmonic curves. All take HSE06's electron–phonon coupling with the bands within 26 meV of the edge, uncorrected for the cell's charge, and a point charge's Sommerfeld factor at HSE06's harmonic mean mass. That analysis is by our own code. There is no spin–orbit coupling, dispersion term, vibrational entropy or narrowing of the gap by vibrations.", "lab_check": {"result": "This kind missed most of the marks that were set before it was compared with measurements. Only its levels passed. The figures are HSE06's, mostly for Si, Ge and GaN, and no gate oxide or silicon nitride was checked.", "levels": "Passed in HSE06 and DD-r²SCAN, and missed in the other two. 55 of 57 were found, and missed by 0.13 eV on average (10% of the gap), and by up to 0.67. DD-r²SCAN's missed by 0.13, HISS's by 0.18 and r²SCAN's by 0.28. Differences within a host missed by 0.14 eV, which is 90% of their mean size, though those over 0.2 eV had the right sign in 93% of pairs. The only three in oxides (Ga₂O₃ and ZnO) were all about 0.4 eV too shallow (34 to 71% of their depth). HSE06's gaps of GaN and AlN are 8% too narrow, and the other hybrids' 5 to 16% too wide. Oxides' gaps may be further off.", "relaxation_energies": "Missed. 20 were too large by 0.17 eV on average (53% of the measured mean), as an offset and not a factor, and the other hybrids' were larger still. In GaN about 0.07 eV of that comes from how the measured ones are defined. Changes within a host were good to 28%, and those over 0.1 eV had the right sign in 96% of pairs. Ten phonon energies were 37% too low, largely as they leave out the ions beyond the cell.", "light": "Missed. All 16 energies were too low, by 0.45 eV on average (17%; DD-r²SCAN's missed by 12% and HISS's by 11%) and by up to 1.3 in ZnO, though changes over 0.2 eV within a host all had the right sign. Ten widths in GaN were within 11% on average, but their order was unreliable.", "cross_sections": "Missed badly. 30 of 44 got a value. The 16 that release under three times their relaxation energy were off by a median factor of 10, and by up to 10⁵. The other 14 were off by a median factor of about 6,000, and by up to 10¹⁰ or more, nearly all too low, as were all 7 at attractive centres.", "barriers": "Missed. The cross-sections' own had a value for only 11, which missed by 0.02 eV on average, or as much as their size. Of the 16 classical barriers on the curves, 8 were under 0.1 eV, and the rest were 0.12 to 2.3 eV. So a high barrier or a small cross-section here doesn't show that the real capture is slow."}, "known_error": "A random sample, of 69 levels of 25 defects, was repeated in HSE06 in a cell about twice as large, at one k-point. In gaps over 2 eV the levels moved by 0.3% of the gap on average, the relaxation energies by 1.5% of their mean and the barriers by 5% of theirs. In narrower gaps those were 1.3%, 7% and 27%, the last mostly in a few cases. Cross-sections typically moved under twofold, but at worst by over 10⁵ (in Ge). By the later, fuller set of those repeats, about one in nine distances between the minima, and one in seven Huang–Rhys factors, moved by 10% or more. Searching 26 crossings in all coordinates changed their barriers by about 20% of their mean, and lowered 5 by over 0.1 eV. In a small cell, VASP's HSE06 repeated 172 sums of the two relaxation energies to 0.3% of their mean in the wider gaps, and to 0.5% in the narrower. In one more it ended in another electronic state, and was 55% higher. A barrier that rests on an extended curve is rough. Searching 61 defects again, with three times the random moves, found a lower state at 7 of their 183 stable charges (4%).", "definitions": "Q is the mass-weighted distance along the straight line from the higher charge's minimum (x = 0) to the lower's (x = 1). A charge's relaxation energy is its energy at the other's structure above its own minimum. Its phonon energy is from the cell's curvature along Q about that minimum, and its Huang–Rhys factor counts the phonons in its relaxation. A barrier on the curves is the least classical energy at which the two states meet, with the carrier at its band's edge. Tunnelling or a crossing off the line can make a real activation energy far lower, and a repulsive centre's field adds to it. Marcus's is (released − λ)²/4λ, for the mean relaxation energy λ, where the two are within twofold. A capture is inverted if it releases more than the final charge's relaxation energy. Light's energies are vertical ones, between the level and that band's edge. They're given where they lie in the gap and both charges keep the carrier on the defect, and don't show that it glows. A width is at half height, for a Gaussian. It takes one vibration along the line for all those in the cell, and so is narrower than they would give wherever soft and stiff ones both take part. A cross-section is for direct capture by many phonons alone, into one final structure, and is the coefficient over √(3kT/m), with the density-of-states mass. It leaves out capture through excited or hydrogen-like states, other vibrations, Auger capture and light, so a real one can be far larger. The carrier is taken to be in its band, though many oxides trap holes by themselves. A host's atom between the sites, with an empty site beside it, has sometimes just swung aside by about 1 Å, with its bonds whole. A small v is a vacancy.", "notes_with_values_in_HSE06_unless_they_name_another_method": ["In this host HSE06 traps a hole with no defect, about 0.24 eV from its band's edge. So a defect binds one only by as much as its level is deeper than that.", "Some of these results are doubtful; see the notes after them."], "band_gap_eV": {"HSE06": 4.21, "DD-r²SCAN": 5.54, "HISS": 5.39, "r²SCAN": 3.02}, "level_above_valence_band_eV": {"HSE06": 1.13, "DD-r²SCAN": 1.87, "HISS": 1.78, "r²SCAN": 0.35}, "distance_between_the_minima_u½Å": {"HSE06": 3.21, "DD-r²SCAN": 3.35, "HISS": 3.43, "r²SCAN": 2.93}, "longest_move_of_an_atom_Å": {"HSE06": 0.22, "DD-r²SCAN": 0.24, "HISS": 0.25, "r²SCAN": 0.2}, "part_of_each_relaxation_energy_from_ions_beyond_the_cell_eV": 0.3, "states": [{"charge": 2, "net_spin_μB": 1, "structure_in_HSE06": "One Sn lies on a 4-fold site of Ga, with 3 O at 1.97 Å. A 3-fold site of O is empty, 1.63 Å from the Sn.", "relaxation_energy_eV": {"HSE06": 0.94, "DD-r²SCAN": 1.03, "HISS": 1.09, "r²SCAN": 0.76}, "phonon_energy_meV": {"HSE06": 23, "DD-r²SCAN": 23, "HISS": 23, "r²SCAN": 22}, "Huang_Rhys_factor": {"HSE06": 32.0, "DD-r²SCAN": 35.0, "HISS": 37.0, "r²SCAN": 25.0}}, {"charge": 1, "net_spin_μB": 0, "structure_in_HSE06": "One Sn lies 0.43 Å from a 4-fold site of Ga, with 3 O at 2.04 to 2.07 Å. A 3-fold site of O is empty, 1.41 Å from the Sn.", "relaxation_energy_eV": {"HSE06": 1.04, "DD-r²SCAN": 1.12, "HISS": 1.18, "r²SCAN": 0.91}, "phonon_energy_meV": {"HSE06": 25, "DD-r²SCAN": 25, "HISS": 26, "r²SCAN": 25}, "Huang_Rhys_factor": {"HSE06": 33.0, "DD-r²SCAN": 36.0, "HISS": 38.0, "r²SCAN": 28.0}}], "electron_capture": {"reaction": "Sn_Ga–v_O(+2) + e⁻ → Sn_Ga–v_O(+1)", "centre": "attractive", "energy_released_eV": {"HSE06": 3.08, "DD-r²SCAN": 3.67, "HISS": 3.61, "r²SCAN": 2.67}, "Marcus's_barrier_eV": {"HSE06": 1.1, "DD-r²SCAN": 1.57, "HISS": 1.36, "r²SCAN": 1.0}, "emitted_light_eV": {"HSE06": 2.04, "DD-r²SCAN": 2.55, "HISS": 2.43, "r²SCAN": 1.76}, "its_width_at_0_K_eV": {"HSE06": 0.48, "DD-r²SCAN": 0.5, "HISS": 0.51, "r²SCAN": 0.47}, "absorbed_light_that_frees_the_carrier_eV": {"HSE06": 4.02, "DD-r²SCAN": 4.71, "HISS": 4.7}, "doubts_on_the_cross_section": "An attractive centre often captures much faster through its hydrogen-like states.", "direct_multiphonon_cross_section_at_300_K_cm²": {"HSE06": 2.7e-22, "DD-r²SCAN": "under 1e-24", "HISS": "under 1e-24", "r²SCAN": 1.3e-20}, "in_HSE06": {"coupling_eV_per_u½Å": 0.069, "coupling_taken_at": "Sn_Ga–v_O(+1)", "Sommerfeld_factor_at_300_K": 15.0, "coefficient_at_300_K_cm³_per_s": 6.2e-15, "cross_section_cm²": {"150 K": 7.2e-24, "450 K": 8.7e-21}, "its_activation_energy_near_300_K_eV": 0.2}}, "hole_capture": {"reaction": "Sn_Ga–v_O(+1) + h⁺ → Sn_Ga–v_O(+2)", "centre": "repulsive", "energy_released_eV": {"HSE06": 1.13, "DD-r²SCAN": 1.87, "HISS": 1.78, "r²SCAN": 0.35}, "barrier_on_the_curves_eV": {"HSE06": 0.01, "r²SCAN": 0.07}, "Marcus's_barrier_eV": {"HSE06": 0.01, "DD-r²SCAN": 0.14, "HISS": 0.09, "r²SCAN": 0.07}, "emitted_light_eV": {"HSE06": 0.19, "DD-r²SCAN": 0.84, "HISS": 0.69}, "its_width_at_0_K_eV": {"DD-r²SCAN": 0.47, "HISS": 0.48}, "absorbed_light_that_frees_the_carrier_eV": {"HSE06": 2.17, "DD-r²SCAN": 2.99, "HISS": 2.96, "r²SCAN": 1.26}, "doubts_on_the_cross_section": "A point charge overstates the repulsion of so heavy or weakly screened a carrier.", "direct_multiphonon_cross_section_at_300_K_cm²": {"HSE06": 1.8e-20, "DD-r²SCAN": 1.8e-22, "HISS": 9.7e-22, "r²SCAN": 1.8e-21}, "its_range_among_the_hybrids_in_decades": 2.0, "in_HSE06": {"coupling_eV_per_u½Å": 0.0056, "coupling_taken_at": "Sn_Ga–v_O(+2)", "Sommerfeld_factor_at_300_K": 1.4e-05, "coefficient_at_300_K_cm³_per_s": 1.1e-13, "cross_section_cm²": {"150 K": 5.8e-22, "450 K": 8.4e-20}, "its_activation_energy_near_300_K_eV": 0.11}}, "agreement_between_methods": {"the_level_lies": {"in the gap's lower half": "HSE06, DD-r²SCAN, HISS and r²SCAN"}, "the_lower_barrier_on_the_curves_is": {"the hole's": "HSE06, DD-r²SCAN, HISS and r²SCAN"}, "the_electron's_capture_is": {"inverted": "HSE06, DD-r²SCAN, HISS and r²SCAN"}, "the_hole's_capture_is": {"inverted": "HSE06, DD-r²SCAN and HISS", "not inverted": "r²SCAN"}, "range_of_λ_among_the_hybrids_as_percent_of_its_mean": 14}, "atoms_in_HSE06": {"orbital_that_takes_the_carrier": "By Löwdin's projections at x = 0.5 and one k-point, which can make like atoms differ, it has 42% on Sn1 (mostly s), 9% on O1 (mostly p) and 9% on O2 (mostly p), and 3% on the half of the atoms that is furthest from the defect.", "bonds_and_near_distances_that_change_most_Å_from_+2_to_+1": ["Ga2–Sn1 3.450 → 3.168", "Ga1–Sn1 3.439 → 3.157", "O3–Sn1 1.969 → 2.070", "Ga2–Ga1 3.406 → 3.316", "O1–Sn1 1.968 → 2.037", "O2–Sn1 1.969 → 2.037", "O4–Ga5 2.252 → 2.188", "O1–Ga4 2.002 → 1.943", "O2–Ga3 2.002 → 1.943"], "shortest_distances_between_a_vacancy's_neighbours_Å": ["Ga–Sn 3.44 → 3.16 (3.30 in the perfect crystal)", "Ga–Sn 3.45 → 3.17 (3.30 in the perfect crystal)", "Ga–Ga 3.41 → 3.32 (3.04 in the perfect crystal)"], "columns": "atom | place at x = 0, in Å from the defect's middle | move to x = 1, in Å | moments at x = 0 and 1, in μB | Bader charges likewise", "nearest_atoms": ["Sn1 | 0.15 0.00 0.80 | 0.00 0.00 -0.22 | 0.44 0.00 | 1.88 1.45", "O1 | 1.28 -1.55 1.23 | 0.02 0.03 0.04 | 0.10 0.00 | -1.28 -1.33", "O2 | 1.28 1.55 1.25 | 0.02 -0.02 0.03 | 0.10 0.00 | -1.28 -1.33", "O3 | -1.06 0.01 2.36 | 0.03 0.00 -0.08 | 0.05 0.00 | -1.31 -1.34", "Ga1 | 0.28 1.70 -2.18 | -0.02 -0.04 0.08 | 0.04 0.00 | 1.98 1.96", "Ga2 | 0.28 -1.71 -2.19 | -0.02 0.05 0.08 | 0.03 0.00 | 1.99 1.97", "O4 | -1.61 1.46 -2.57 | -0.02 0.02 -0.02 | 0.01 0.00 | -1.34 -1.34", "Ga3 | 3.25 1.52 1.59 | -0.03 0.00 0.00 | 0.00 0.00 | 2.05 2.05", "Ga4 | 3.25 -1.53 1.59 | -0.03 0.01 0.00 | 0.00 0.00 | 2.06 2.05", "Ga5 | -1.53 3.10 -4.12 | 0.00 -0.02 0.03 | 0.00 0.00 | 2.04 2.04"]}, "curves_in_HSE06": {"columns": "x | Q in u½Å | the cell's energy in eV above its own minimum, of Sn_Ga–v_O(+2) | of Sn_Ga–v_O(+1). Brackets mark a point that the curve leaves out, as one charge's electrons are changing their state there or before it, and a dash one that wasn't obtained.", "points": ["-2.04 | -6.53 | 2.591 | (5.529)", "-1.48 | -4.76 | 1.395 | 3.995", "-0.97 | -3.10 | 0.597 | 2.655", "0.00 | 0.00 | 0.000 | 0.742", "0.25 | 0.80 | 0.041 | 0.423", "0.50 | 1.60 | 0.162 | 0.191", "0.75 | 2.41 | 0.364 | 0.048", "1.00 | 3.21 | 0.642 | 0.000", "1.43 | 4.57 | 1.279 | 0.145", "1.86 | 5.98 | (2.042) | 0.606", "2.31 | 7.40 | – | 1.406", "2.77 | 8.88 | – | 2.607"]}, "host_crystal": {"primitive_cell_Å": ["0.0000 3.0398 0.0000", "-1.3888 0.0000 5.6410", "6.1283 -1.5199 0.0022"], "supercell_matrix": [[-2, -2, -1], [-4, 1, 0], [1, -1, -2]], "nearest_image_Å": 12.6, "means_over_directions_in_r²SCAN": {"optical_permittivity": 3.78, "static_permittivity": 11.0, "mean_longitudinal_optical_phonon_meV": 80}, "masses_of_one_band_and_valley_in_HSE06": {"electron": {"density_of_states": 0.27, "harmonic_mean": 0.27}, "hole": {"density_of_states": 3.7, "harmonic_mean": 3.6}}}, "notes_on_the_results": {"notes_with_values_in_HSE06_unless_they_name_another_method": ["This Sn_Ga–v_O(+2) lies 0.42 eV above the lowest that was found at that charge, which lies on site 1 of O's 3 kinds (3 Ga at a mean 1.91 Å in the crystal) and site 2 of Ga's 2 kinds (6 O at a mean 2.00 Å in the crystal) and is no longer the defect as it's named. The level between the two charges' lowest states, which needs a change of site, is at 1.55 eV from the valence band's edge.", "Sn_Ga–v_O(+2) is never the lowest charge if another defect of the same atoms counts at +3 and the lowest form at +2 doesn't (a negative U), by at least 0.86 eV: +3 and +1 are equal at 2.13 eV from the valence band's edge, though their lowest states and its own aren't all on one kind of site.", "In the search for starts this pair at +2 lay above its separated parts at every Fermi level, so there it isn't bound, and would last only while they can't move."]}, "run_times": ["HSE06 relaxation and search for lower electronic states in our DFT code, 4 runs (169 atoms): 21 to 28 s each on one H100.", "HSE06 in our DFT code: both charges' relaxations, the points of both curves, and the searches for lower electronic states (169 atoms): 168 s on one H100.", "HSE06 relaxation of the perfect supercell, and band edges in the primitive cell, in our DFT code (170 atoms): 19 s on one H200.", "HSE06 electron–phonon couplings with the band edges in our DFT code (169 atoms): 162 s on one H100.", "DD-r²SCAN in our DFT code: both charges' relaxations, the points of both curves, and the searches for lower electronic states (169 atoms): 240 s on one H100.", "DD-r²SCAN relaxation of the perfect supercell, and band edges in the primitive cell, in our DFT code (170 atoms): 17 s on one H200.", "HISS in our DFT code: both charges' relaxations, the points of both curves, and the searches for lower electronic states (169 atoms): 227 s on one H100.", "HISS relaxation of the perfect supercell, and band edges in the primitive cell, in our DFT code (170 atoms): 51 s on one H200.", "r²SCAN in our DFT code: both charges' relaxations, the points of both curves, and the searches for lower electronic states (169 atoms): 757 s on 32 vCPUs (Intel Xeon 6975P-C).", "r²SCAN relaxation of the perfect supercell, and band edges in the primitive cell, in our DFT code (170 atoms): 20 s on 32 vCPUs (AMD EPYC)."]}